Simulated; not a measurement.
{"formula": "Nb3FeRu2", "space_group": "Cmmm", "property": "relaxed structure and formation energy", "method": {"name": "r²SCAN", "program": "dft", "known_error": "On magnetic metals in our tests, it missed measured formation enthalpies by 0.08 eV per atom and volumes by 2% on average. Its competing phases and elements may have used any of our builds. Put on one zero, their energies agreed within 0.13 meV per atom in nine of ten, but about one magnetic run in fifty ended in another state."}, "notes": ["A learned potential took the relaxation's first steps, and DFT finished it. No distortion of lower symmetry was looked for, except any that an order of spins or orbitals brings, so the crystal may be unstable against one.", "The hull is built from a list of measured and predicted phases of these elements, in the same method. Most of those were relaxed by a learned potential and then loosely by DFT, which in a few left the potential's cell as it was.", "In our tests the cohesive energies of 22 transition metals missed by 0.4 eV per atom on average, and a compound carries its elements' errors in proportion.", "The states at the Fermi level are averaged over about 0.1 eV.", "A label such as Nb1 counts that element's sites, in the structure's order.", "The formation energy is relative to bcc Nb, ferromagnetic bcc Fe and hcp Ru.", "Our list of phases has no other structure of this formula, so none was compared.", "r²SCAN puts the magnetic metals Cr, Fe and Co too low in energy beside many of their compounds, so one that has been made can seem unstable, most of all where that element is among its competing phases. In our tests, the formation energies of CoSb, Co₂P, Zr₂Co, HfCo₂, FeGe, FeSi and Cr₃Si lay about 0.1 to 0.2 eV per atom above measured ones, but those of Pt's alloys with Cr or Fe (CrPt₃, FePt, FePt₃ and Fe₃Pt) lay about as far below.", "r²SCAN can give a metal moments that are too large, or that the real one lacks, and can choose the wrong order."], "caution": "Some of these results are doubtful; see the notes after them.", "structure": {"cell": {"a": 4.411, "b": 13.293, "c": 6.327}, "sites": [["Nb", "4k", 0, 0, 0.2468], ["Nb", "8n", 0, 0.3299, 0.2409], ["Fe", "4i", 0, 0.1634, 0], ["Ru", "2b", 0.5, 0, 0], ["Ru", "2c", 0.5, 0, 0.5], ["Ru", "4j", 0, 0.1651, 0.5]], "relaxed_in": "r²SCAN", "before_relaxation": {"source": "a calculated one from the Alexandria database", "space_group": "Cmmm", "cell": {"a": 4.44, "b": 13.345, "c": 6.367}, "sites": [["Nb", "4k", 0, 0, 0.2462], ["Nb", "8n", 0, 0.3291, 0.2399], ["Fe", "4i", 0, 0.1624, 0], ["Ru", "2b", 0.5, 0, 0], ["Ru", "2c", 0.5, 0, 0.5], ["Ru", "4j", 0, 0.1648, 0.5]]}}, "values": {"formation_energy_eV_per_atom": -0.186, "energy_above_hull_meV_per_atom": 55, "cohesive_energy_eV_per_atom": 6.28, "band_gap_eV": 0.0, "states_at_fermi_level_per_eV_per_atom": 0.55, "unenhanced_sommerfeld_coefficient_mJ_per_K2_per_mol_of_atoms": 1.3, "density_g_per_cm3": 9.61, "volume_Å3_per_atom": 15.46, "magnetic_order": "antiferromagnetic", "kind_of_order_is_decided_in_this_method": false, "net_moment_μB_per_formula_unit": 0.0, "dimensions_of_bonding": 3, "is_polar": false, "nearest_neighbours_Å": {"Nb–Fe": 2.68, "Nb–Ru": 2.7}, "neighbours": {"Nb1": "2 Fe at 2.68 Å, 6 Ru (2 at 2.70, 2 at 2.72 and 2 at 2.73 Å) and 6 Nb (1 at 3.12, 4 at 3.16 and 1 at 3.20 Å)", "Nb2": "3 Fe (2 at 2.68 and 1 at 2.69 Å), 5 Ru at 2.73 to 2.79 Å and 6 Nb at 3.05 to 3.28 Å", "Fe": "8 Nb (6 at 2.68 and 2 at 2.69 Å) and 4 Ru (2 at 3.10 and 2 at 3.16 Å)", "Ru1": "8 Nb (4 at 2.70 and 4 at 2.73 Å), 4 Fe at 3.10 Å and 2 Ru at 3.16 Å", "Ru2": "8 Nb (4 at 2.73 and 4 at 2.79 Å) and 6 Ru (4 at 3.11 and 2 at 3.16 Å)", "Ru3": "8 Nb (2 at 2.72, 2 at 2.74 and 4 at 2.75 Å), 4 Ru (2 at 3.11 and 2 at 3.16 Å) and 2 Fe at 3.16 Å"}, "shortest_distances_of_other_pairs_Å": {"Fe–Fe": 3.19}, "lowest_mixture_of_other_formulas": [{"formula": "Nb2Ru", "space_group": "P-3m1", "share_of_atoms": 0.5, "formation_energy_eV_per_atom": -0.275, "structure_is_from": "OQMD"}, {"formula": "NbRu", "space_group": "Immm", "share_of_atoms": 0.333, "formation_energy_eV_per_atom": -0.309, "structure_is_by_analogy": true}, {"formula": "Fe", "share_of_atoms": 0.167}], "energy_above_that_mixture_meV_per_atom": 55}, "notes_on_the_results": {"notes": ["The magnetic order is undecided, since the lowest states are too close to rank with confidence."]}, "run_times": {"relaxation_and_ground_state": ["The learned potential PET-OMat, first guess at the structure, which DFT may not use (12 atoms): 14 s on 4 vCPUs (Intel Xeon).", "r²SCAN single point, 4 runs (12 atoms): from 36 s (48 k-points, spin-polarised) to 1.7 min (192 k-points, spin-polarised, light settings) on 4 vCPUs (Intel Xeon), summing to 4.1 min.", "r²SCAN single point, 25 runs (spin-polarised): from 7 s (12 atoms, 300 k-points, light settings) to 66 s (48 atoms, 90 k-points, light settings) on 16 vCPUs, summing to 8.3 min.", "r²SCAN relaxation, 5 runs (spin-polarised): from 20 s (12 atoms, 192 k-points, 6 steps) to 4.4 min (24 atoms, 270 k-points, 5 steps) on 16 vCPUs, summing to 6.1 min.", "r²SCAN single point with band energies (24 atoms, 270 k-points, bands at 188 k-points, spin-polarised): 1.7 min on 16 vCPUs (AMD EPYC).", "Together these used 4.6 vCPU-hours."]}}